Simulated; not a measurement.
{"formula": "Sc2MoO6", "space_group": "P4_2/mnm", "property": "band gap", "method": {"name": "HSE06, without phonons or spin–orbit coupling, but for the values that name the coupling", "program": "dft", "known_error": "In our tests on 25 oxides of early transition metals to which it gave 2 to 4 eV, HSE06 missed the measured gap, mostly an edge of absorption, by 0.4 eV on average, and was usually too wide."}, "structure": {"cell": {"a": 4.752, "c": 9.308}, "sites": [["Sc", "4e", 0, 0, 0.3333], ["Mo", "2a", 0, 0, 0], ["O", "4f", 0.2874, 0.2874, 0], ["O", "8j", 0.3102, 0.3102, 0.3471]], "relaxed_in": "r²SCAN", "starting_structure": "a calculated one from the Alexandria database"}, "values": {"band_gap_eV": 3.08, "gap_type": "direct", "valence_top_at": "Γ", "conduction_bottom_at": "Γ", "least_direct_gap_eV": 3.08, "band_gap_with_spin_orbit_eV": 3.05}, "ground_state": {"method": "r²SCAN", "program": "dft", "energy_above_hull_meV_per_atom": 50, "band_gap_eV": 2.14, "magnetic_order": "none"}, "notes_on_the_results": {"notes": ["The gap with spin–orbit coupling is HSE06's, less the 0.03 eV that the coupling takes from the gap in r²SCAN on this structure."]}, "run_times": {"this_property": ["HSE06 single point with band energies (18 atoms, 75 k-points, bands at 3 k-points): 2.3 min on 16 vCPUs (AMD EPYC).", "r²SCAN+SOC single point with band energies (18 atoms, 75 k-points, with a search for the band edges): 62 s on 16 vCPUs (AMD EPYC).", "Together these used 54 vCPU-minutes.", "Of these, the runs added for a study of the band edges with spin–orbit coupling used 17 vCPU-minutes."]}}